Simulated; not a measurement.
{"formula": "BiSBr", "space_group": "Pnma", "property": "lattice thermal conductivity", "of": {"temperature_K": 600}, "method": {"name": "the phonons' Boltzmann equation with three-phonon, four-phonon and isotope scattering, and wave-like tunnelling between branches, on forces from r²SCAN+rVV10", "program": "The DFT code, phono3py 4.13 and FourPhonon 1.3, with our own scripts for the force constants", "known_error": "Our test against measurement left out runs that failed such a check."}, "notes": ["The crystal is taken as perfectly ordered, and any mixing of its elements on one kind of site, as in a solid solution, would usually lower the conductivity, and greatly if their masses differ widely.", "Wavevectors q are in the reciprocal axes of the conventional cell.", "The vibrations are calculated without spin–orbit coupling, which can shift them with such heavy atoms.", "The remaining notes are on the crystal's structure and ground state.", "Without spin–orbit coupling, the gap in r²SCAN+rVV10 of a compound of Pb, Bi or Po can be far wider than the real one, as it is in PbTe and Bi₂Te₃.", "With spin–orbit coupling a gap in r²SCAN+rVV10 is usually too narrow, so it needn't be nearer the real one than the gap without."], "caution": "Some of these results are doubtful; see the notes after them.", "values": {"conductivity_W_per_m_K": null}, "structure": {"cell": {"a": 8.23, "b": 4.06, "c": 9.821}, "sites": [["Bi", "4c", 0.1366, 0.25, 0.132], ["S", "4c", 0.3344, 0.25, 0.4483], ["Br", "4c", 0.0106, 0.25, 0.6742]], "relaxed_in": "r²SCAN+rVV10", "starting_structure": "a calculated one from the Materials Project"}, "ground_state": {"method": "r²SCAN+rVV10", "program": "dft", "energy_above_hull_meV_per_atom": 0, "magnetic_order": "none"}, "notes_on_the_results": {"notes": ["The conductivity isn't settled, since much of the heat would pass by tunnelling between modes, which this method overestimates in a crystal of weakly bound layers, chains or molecules.", "The solution itself came to 0.62 W/(m K), as a mean over directions. That and the figures below may be far off, and count as no values. The force constants were fitted to the forces in 118 randomly displaced supercells, with Born charges found by perturbation theory with r²SCAN.", "By direction, the solution came to 0.31 W/(m K) along a, 1.16 along b and 0.37 along c. The lowest isn't settled, since much of it is tunnelling between modes, which this method overestimates across weakly bound layers or chains. The middle principal value, 0.37, may be too high, since 29% of it is tunnelling between modes, which this method overestimates across weakly bound chains or molecules.", "The heat capacity is 1.50 MJ/(m³ K). In displacements as large as classical thermal motion's, the cubic forces are 24% of the harmonic ones. The strongest bonds set that figure, which says little of a loosely held atom. Over all the modes, most of which carry little heat, the phonons' widths are on average 6.4% of their frequencies. Four-phonon collisions make 21% of the scattering of those that carry the heat.", "Half of the heat is carried by phonons below 30 cm⁻¹, and nine tenths below 99, in a spectrum that reaches 302 and whose widest gap runs from 144 to 209. Half is carried by free paths of over 4.6 nm, in modes that hold 2.1% of the heat capacity. Half is carried by phonons that are faster than 1.4 km/s, and half by those that live longer than 3.7 ps. These medians follow whichever modes still carry the heat, so more scattering can raise them.", "By frequency, in steps of 20 cm⁻¹ from zero, the shares of the heat are 31, 32, 14, 9, 5, 4 and 1%, with 5% above 140. By branch, counted from the lowest at each wavevector, the first 6 carry 20, 18, 21, 5, 3 and 3%, and the other 30 together 29%.", "These are the 8 modes with the largest shares of the heat on this mesh of 735 wavevectors, each with its number of equivalent wavevectors, its frequency, speed and lifetime, and their joint share: branch 3 at q = (0, 1/15, 0), ×2, 17 cm⁻¹, 3.1 km/s, 27 ps, 3.6%; branch 3 at q = (0, 1/15, 1/7), ×4, 22 cm⁻¹, 2.9 km/s, 11 ps, 2.0%; branch 3 at q = (0, 0, 1/7), ×2, 11 cm⁻¹, 2.2 km/s, 35 ps, 1.9%; branch 1 at q = (0, 1/15, 1/7), ×4, 9 cm⁻¹, 1.4 km/s, 37 ps, 1.7%; branch 3 at q = (1/7, 1/15, 1/7), ×8, 24 cm⁻¹, 2.4 km/s, 6.8 ps, 1.5%; branch 3 at q = (1/7, 1/15, 0), ×4, 20 cm⁻¹, 2.6 km/s, 9.8 ps, 1.5%; branch 1 at q = (1/7, 1/15, 1/7), ×8, 12 cm⁻¹, 1.5 km/s, 17 ps, 1.5%; branch 2 at q = (1/7, 1/15, 1/7), ×8, 15 cm⁻¹, 1.6 km/s, 13 ps, 1.4%. The modes nearest Γ also stand for the longer waves that the mesh misses, so their shares, and those of the lowest frequencies, depend on the mesh. The four-phonon rates are sampled at random, so the lifetime and share of a mode that is scattered mostly that way can be far off.", "It would be 24% higher without four-phonon scattering, the same with one isotope of each element, and 2% lower by relaxation times, which treat every collision as resisting the flow. Tunnelling between modes gives 20% of it, or 0.12 W/(m K), which is left out of the shares of the heat above. Our own correction for the longest sound waves, which phono3py's mesh samples poorly, gives 8% of the conductivity. In grains of 100 nm, whose walls scatter every phonon, it is 0.55 W/(m K), or 89% as much. That includes 0.12 W/(m K) of tunnelling, which was calculated again with the walls' scattering added to the modes' widths. Of the heat in those grains, tunnelling aside, half is carried below 36 cm⁻¹ and nine tenths below 102, and the lowest three branches carry 55%. Tunnelling isn't calculated again for the mean values without four-phonon scattering and with one isotope of each element, but is held at 0.12 W/(m K).", "By the fitted force constants, the lowest optical mode at Γ is 28 cm⁻¹, moving the atoms mostly along b, with 88% of its kinetic energy on Bi; and the lowest mode of the waves that double the cell, at q = (1/2, 0, 0), is 20 cm⁻¹, moving the atoms mostly along b, with 80% of its kinetic energy on Bi and 12% on Br. Under 40 cm⁻¹ the fit can be off by tens of cm⁻¹, and can hide a weak instability. A mode can be low because its atoms are heavy, so these shares needn't show which atom is held most loosely.", "At 600 K its phonons are strongly damped. Heat then also shifts their frequencies, which is left out, and can change the value by a third or more.", "A separate calculation of its harmonic spectrum, by frozen waves, found no imaginary mode at its own wavevectors."]}, "run_times": {"this_property": ["Drawing of randomly displaced supercells: 2 s on 4 vCPUs (AMD EPYC).", "r²SCAN+rVV10 single point, 112 runs: from 6 s (60 atoms, 2 k-points) to 21 s (60 atoms, 2×2×2 k-mesh) on 16 vCPUs (AMD EPYC), summing to 21 min.", "r²SCAN+rVV10 single point, 10 runs: from 15 s (36 atoms, 3 k-points) to 20 s (48 atoms, 2 k-points) on 4 vCPUs (AMD EPYC), summing to 2.9 min.", "r²SCAN DFPT permittivity and Born charges with their ground state (12 atoms, 60 k-points, further k-points of its own for the field's response): 15 s on 16 vCPUs (Intel Xeon).", "phono3py and FourPhonon, phonon Boltzmann transport with three-phonon scattering and randomly sampled four-phonon processes, after a fit of force constants to given forces (12 atoms, 735 three-phonon q-points): 3.9 min on 16 vCPUs (AMD EPYC).", "Together these used 6.8 vCPU-hours."]}}